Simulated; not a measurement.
{"formula": "Ba2ZnIrO6", "space_group": "Fm-3m", "property": "phonon spectrum", "method": {"name": "harmonic phonons by finite displacements in r²SCAN", "program": "The DFT code for the forces and phonopy 4.13 for the interpolation, with our own scripts for the force constants and sums", "known_error": "In our tests of r²SCAN on magnetic insulators, mostly with a U, the highest optical frequency at Γ, without any longitudinal shift, was typically 1% from the measured one and at worst 35% (17 crystals), and the entropy, which lacks the spins' part, up to 22% too low (4)."}, "notes": ["The force constants are from frozen waves at 4 distinct wavevectors, on a superlattice that is at least 11 Å across.", "Its magnetic state has less symmetry than its space group, as has any distortion that comes with it, which can split modes, and where it makes two kinds of one named point, the softer is listed.", "The LO–TO splitting is from Born charges and ε∞ found by perturbation theory with PBEsol+U, on the crystal as relaxed in PBEsol+U, with a U of 2.5 eV on Ir, so the longitudinal modes and the highest frequency are less sure than the rest.", "The sums over the modes are given whether or not the crystal survives to each temperature, and leave out anharmonicity, thermal expansion and the spins' part.", "An instability between the calculated wavevectors could be missed, as could a weak one to a uniform strain.", "The Debye temperature is that of a Debye spectrum with the same mean frequency, and can lie far from the usual one, which rests on the sound waves.", "The dispersion's lines are in the reciprocal axes of the conventional cell, and run from Γ up to the wave that doubles the primitive cell. A point with * is interpolated, which is least sure for the lowest branches, and can make a real mode imaginary. At ζ = 0 the longitudinal modes have their shift for that direction. The moments make some equivalent directions unlike. Each line is only one of those, and its indices don't say which.", "The values leave out spin–orbit coupling.", "The remaining notes are on the crystal's structure and ground state.", "The magnetic orders were compared without spin–orbit coupling, which is strong on Ir, and can change which is lowest.", "r²SCAN can choose the wrong magnetic order, or give one to a crystal that really has none."], "caution": "The crystal's structure or ground state is in some doubt; see the notes after the results.", "structure": {"cell": {"a": 8.096}, "sites": [["Ba", "8c", 0.25, 0.25, 0.25], ["Zn", "4a", 0, 0, 0], ["Ir", "4b", 0.5, 0.5, 0.5], ["O", "24e", 0.2602, 0, 0]], "relaxed_in": "r²SCAN", "starting_structure": "a calculated one from the Alexandria database"}, "values": {"has_imaginary_modes": false, "highest_frequency_cm-1": 732, "optical_frequencies_at_gamma_cm-1": [121, 121, 121, 126, 129, 130, 130, 131, 131, 155, 156, 156, 268, 268, 270, 325, 325, 328, 369, 369, 372, 501, 506, 572, 572, 572, 731], "frequencies_at_zone_boundary_cm-1": {"L": [75, 76, 95, 95, 101, 106, 133, 133, 162, 162, 162, 171, 189, 189, 190, 254, 298, 303, 335, 341, 355, 355, 402, 404, 482, 482, 569, 571, 694, 717], "X": [93, 94, 94, 97, 97, 113, 113, 127, 143, 150, 169, 173, 173, 224, 224, 278, 278, 302, 341, 341, 345, 345, 398, 413, 508, 567, 567, 585, 641, 690]}, "dispersion_cm-1": {"(ζ, 0, 0)": {"ζ = 0": [0, 0, 0, 121, 121, 121, 126, 129, 130, 131, 131, 133, 155, 156, 211, 268, 268, 270, 325, 328, 369, 369, 372, 380, 501, 506, 572, 572, 641, 731], "ζ = 1/2*": [63, 65, 99, 108, 108, 108, 124, 125, 143, 150, 165, 166, 177, 181, 182, 277, 280, 285, 328, 332, 363, 365, 390, 392, 507, 521, 569, 569, 647, 726], "ζ = 1": [94, 94, 94, 97, 100, 113, 115, 129, 145, 154, 169, 172, 173, 224, 228, 281, 285, 301, 339, 342, 347, 348, 398, 413, 512, 567, 567, 584, 647, 695]}, "(ζ, ζ, 0)": {"ζ = 0": [0, 0, 0, 121, 121, 121, 126, 129, 130, 131, 131, 133, 155, 156, 211, 268, 268, 270, 325, 328, 369, 369, 372, 380, 501, 506, 572, 572, 641, 731], "ζ = 1/2*": [67, 82, 95, 107, 108, 115, 122, 127, 147, 161, 173, 176, 184, 187, 191, 264, 289, 306, 329, 336, 359, 359, 398, 403, 482, 516, 570, 571, 674, 717], "ζ = 1": [93, 94, 94, 97, 97, 113, 113, 127, 143, 150, 169, 173, 173, 224, 224, 278, 278, 302, 341, 341, 345, 345, 398, 413, 508, 567, 567, 585, 641, 690]}, "(ζ, ζ, ζ)": {"ζ = 0": [0, 0, 0, 121, 121, 121, 126, 129, 130, 131, 131, 133, 155, 156, 211, 268, 268, 270, 325, 327, 369, 369, 372, 380, 501, 506, 572, 572, 641, 731], "ζ = 1/4*": [47, 47, 96, 110, 111, 111, 127, 131, 132, 150, 155, 156, 166, 166, 207, 262, 285, 286, 326, 330, 365, 366, 386, 393, 492, 495, 570, 571, 662, 730], "ζ = 1/2": [75, 76, 95, 95, 101, 106, 133, 133, 162, 162, 162, 171, 189, 189, 190, 254, 298, 303, 335, 341, 355, 355, 402, 404, 482, 482, 569, 571, 694, 717]}}, "density_of_states": {"bin_width_cm-1": 40, "percent_of_modes": [0, 3, 17, 12, 15, 3, 4, 6, 12, 5, 4, 0, 5, 2, 7, 0, 2, 3, 1]}, "mean_frequency_cm-1": 287, "mean_frequency_by_element_cm-1": {"Ba": 110, "Zn": 156, "Ir": 201, "O": 382}, "debye_temperature_of_the_mean_frequency_K": 551, "widest_gap_cm-1": 69, "branch_groups": [{"branches": 15, "range_cm-1": [0, 228], "kinetic_energy_percent": {"Ba": 40, "O": 26, "Zn": 20, "Ir": 15}}, {"branches": 3, "range_cm-1": [254, 306], "kinetic_energy_percent": {"O": 99}}, {"branches": 6, "range_cm-1": [325, 413], "kinetic_energy_percent": {"O": 91}}, {"branches": 4, "range_cm-1": [482, 585], "kinetic_energy_percent": {"O": 94}}, {"branches": 2, "range_cm-1": [641, 732], "kinetic_energy_percent": {"O": 97}}], "zero_point_energy_meV_per_atom": 53.4, "vibrational_free_energy_meV_per_atom": {"50 K": 53, "100 K": 51, "200 K": 38, "298 K": 17, "600 K": -87, "1000 K": -281}, "vibrational_entropy_J_per_K_mol_atoms": {"50 K": 1.9, "100 K": 7.1, "200 K": 16.9, "298 K": 24.5, "600 K": 40.2, "1000 K": 52.5}, "isochoric_heat_capacity_J_per_K_mol_atoms": {"50 K": 4.5, "100 K": 10.7, "200 K": 17.5, "298 K": 20.7, "600 K": 23.7, "1000 K": 24.5}, "isochoric_specific_heat_at_298_K_J_per_g_K": 0.329, "mean_on_site_force_constant_N_per_m": {"Ba": 109, "Zn": 100, "Ir": 693, "O": 164}, "rms_displacement_along_one_axis_at_298_K_Å": {"Ba": 0.075, "Zn": 0.079, "Ir": 0.054, "O": 0.088}, "rms_displacement_along_one_axis_at_0_K_Å": {"Ba": 0.035, "Zn": 0.042, "Ir": 0.025, "O": 0.059}}, "ground_state": {"method": "r²SCAN", "program": "dft", "energy_above_hull_meV_per_atom": 0, "magnetic_order": "antiferromagnetic"}, "notes_on_the_results": {"notes": ["The optical frequencies at Γ are without the shift of the longitudinal modes, which takes none above the highest.", "The zone's boundary is listed only where a wave doubles the cell. The softest mode there has 46% of its kinetic energy on Ba, 38% on Ir and 16% on O, and moves the atoms mostly across the wavevector.", "The forces are those of its calculated antiferromagnetic order at 0 K.", "The remaining notes are on the crystal's structure and ground state.", "Without a U, the gap in r²SCAN of a compound with moments on an open d shell can be several times too narrow."]}, "run_times": {"this_property": ["r²SCAN single point, 30 runs (spin-polarised): from 21 s (20 atoms, 256 k-points) to 1.7 min (40 atoms, 128 k-points) on 16 vCPUs, summing to 33 min.", "PBEsol+U single point, 14 runs (20 atoms, spin-polarised): from 9 s (36 k-points, light settings) to 50 s (256 k-points) on 4 vCPUs (AMD EPYC), summing to 3.8 min.", "PBEsol+U search for the lowest filling of the orbitals, 2 runs (20 atoms, spin-polarised, light settings): 5 s (18 k-points) and 7 s (8 k-points) on 4 vCPUs (AMD EPYC).", "PBEsol+U relaxation (20 atoms, 64 k-points, spin-polarised, 4 steps): 11 s on 16 vCPUs (AMD EPYC).", "PBEsol+U single point with band energies, 2 runs (20 atoms, 150 k-points, spin-polarised): 12 s (bands at 19 k-points) and 22 s (bands at 80 k-points) on 16 vCPUs (AMD EPYC).", "PBEsol+U single point with band energies (20 atoms, 150 k-points, bands at 11 k-points, spin-polarised): 25 s on 4 vCPUs (AMD EPYC).", "PBEsol+U DFPT permittivity and Born charges with their ground state (20 atoms, 150 k-points, 600-point k-mesh for the field's response in a reduced basis, spin-polarised): 5.3 min on 16 vCPUs (AMD EPYC).", "phonopy, phonon spectrum and thermal properties from given force constants (10 atoms): 4 s on 4 vCPUs (AMD EPYC).", "phonopy, phonon density of states from given force constants (10 atoms): 2 s on 4 vCPUs (AMD EPYC).", "phonopy, phonon dispersion from given force constants (10 atoms): 1 s on 4 vCPUs (AMD EPYC).", "Together these used 11 vCPU-hours."]}}